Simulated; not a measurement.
{"formula": "Ba9La3Mg5Nb7O36", "space_group": "Pmm2", "property": "relaxed structure and formation energy", "method": {"name": "r²SCAN", "program": "dft", "known_error": "On oxides and halides in our tests, it missed measured formation enthalpies by 0.07 eV per atom and volumes by 1% on average. Its competing phases and elements may have used any of our builds. Put on one zero, their energies agreed within 0.13 meV per atom in nine of ten, but about one magnetic run in fifty ended in another state."}, "notes": ["A learned potential took the relaxation's first steps, and DFT finished it. No distortion of lower symmetry was looked for, except any that an order of spins or orbitals brings, so the crystal may be unstable against one.", "The hull is built from a list of measured and predicted phases of these elements, in the same method. Most of those were relaxed by a learned potential and then loosely by DFT, which in a few left the potential's cell as it was.", "In our tests the cohesive energies of 22 transition metals missed by 0.4 eV per atom on average, and a compound carries its elements' errors in proportion.", "A label such as Ba1 counts that element's sites, in the structure's order.", "Our list of phases has no other structure of this formula, so none was compared.", "The relaxed crystal is itself among the listed phases, one from the Materials Project.", "In a wide-gap oxide of Ti, V, Nb, Ta, Mo or W, the gap in r²SCAN is typically 0 to 15% below the measured edge of absorption, by our tests."], "caution": "Some of these results are doubtful; see the notes after them.", "values": {"formation_energy_eV_per_atom": -3.235, "energy_above_hull_meV_per_atom": 30, "cohesive_energy_eV_per_atom": 6.34, "band_gap_eV": 3.02, "density_g_per_cm3": 6.16, "volume_Å3_per_atom": 13.49, "magnetic_order": "none", "dimensions_of_bonding": 3, "is_polar": true, "nearest_neighbours_Å": {"Nb–O": 1.9, "Mg–O": 2.05, "La–O": 2.53, "Ba–O": 2.81}, "neighbours": {"Ba1, Ba2, Ba3, Ba4 and Ba6": "12 O at 2.81 to 2.97 Å [BaO₁₂ cuboctahedron]", "Ba5": "12 O at 2.85 to 2.99 Å [BaO₁₂ cuboctahedron]", "La1": "12 O (8 at 2.54 to 2.89 and 4 at 3.27 Å) [LaO₁₂ cuboctahedron]", "La2": "12 O at 2.53 to 3.25 Å [LaO₁₂ cuboctahedron]", "Mg1 and Mg3": "6 O at 2.05 to 2.17 Å [MgO₆ octahedron, angles 84 to 94°]", "Mg2": "6 O (2 at 2.08, 2 at 2.11 and 2 at 2.13 Å) [MgO₆ octahedron, angles 84 to 93°]", "Nb1, Nb2, Nb3, Nb4 and Nb5": "6 O at 1.90 to 2.18 Å [NbO₆ octahedron, uneven bonds, angles 85 to 96°]", "O1, O2 and O7": "1 Mg at 2.05 to 2.14 Å, 1 Nb at 1.92 to 2.06 Å, 2 Ba at 2.81 to 2.87 Å and 2 La at 2.88 to 2.96 Å", "O3, O4 and O12": "2 Nb at 1.96 to 2.18 Å (176 to 180° apart) and 4 Ba at 2.87 to 2.99 Å", "O5 and O14": "1 Nb at 1.95 to 1.96 Å, 1 Mg at 2.08 to 2.13 Å and 4 Ba at 2.83 to 2.97 Å", "O6, O8 and O10": "1 Nb at 1.90 to 1.98 Å, 1 Mg at 2.08 to 2.17 Å, 1 La at 2.77 to 3.05 Å and 3 Ba at 2.87 to 2.94 Å", "O9 and O13": "1 Nb at 1.96 to 1.99 Å, 1 Mg at 2.06 to 2.07 Å, 2 La (1 at 2.54 to 2.58 and 1 at 3.25 to 3.27 Å) and 2 Ba at 2.81 to 2.92 Å", "O11": "1 Nb at 2.02 Å, 1 Mg at 2.11 Å, 1 La at 2.53 Å and 3 Ba (1 at 2.81, 1 at 2.92 and 1 at 2.93 Å)"}, "shortest_distances_of_other_pairs_Å": {"La–Mg": 3.34, "La–Nb": 3.35, "Ba–Nb": 3.45, "Ba–Mg": 3.46, "Ba–La": 3.77, "Ba–Ba": 3.97, "Mg–Nb": 3.98}, "lowest_mixture_of_other_formulas": [{"formula": "Ba3MgNb2O9", "space_group": "P-3m1", "share_of_atoms": 0.75, "formation_energy_eV_per_atom": -3.215, "structure_is_from": "the Materials Project"}, {"formula": "La3NbO7", "space_group": "Pnma", "share_of_atoms": 0.183, "formation_energy_eV_per_atom": -3.578, "structure_is_from": "the Materials Project"}, {"formula": "MgO", "space_group": "Fm-3m", "share_of_atoms": 0.067, "formation_energy_eV_per_atom": -2.973, "structure_is_from": "the Materials Project"}], "energy_above_that_mixture_meV_per_atom": 30}, "structure": {"cell": {"a": 5.739, "b": 17.239, "c": 8.179}, "sites": [["Ba", "1a", 0, 0, 0.005], ["Ba", "1a", 0, 0, 0.4915], ["Ba", "1d", 0.5, 0.5, 0.0001], ["Ba", "2g", 0, 0.3372, 0.5004], ["Ba", "2h", 0.5, 0.1706, 0.49], ["Ba", "2h", 0.5, 0.1705, 0.0042], ["La", "1d", 0.5, 0.5, 0.5386], ["La", "2g", 0, 0.3297, 0.0346], ["Mg", "1b", 0, 0.5, 0.2473], ["Mg", "2g", 0, 0.1654, 0.2507], ["Mg", "2h", 0.5, 0.3347, 0.7507], ["Nb", "1b", 0, 0.5, 0.7508], ["Nb", "1c", 0.5, 0, 0.2438], ["Nb", "1c", 0.5, 0, 0.7456], ["Nb", "2g", 0, 0.1748, 0.7492], ["Nb", "2h", 0.5, 0.3374, 0.247], ["O", "1b", 0, 0.5, 0.4989], ["O", "1b", 0, 0.5, 0.9861], ["O", "1c", 0.5, 0, 0.5054], ["O", "1c", 0.5, 0, 0.9986], ["O", "2g", 0, 0.1648, 0.5111], ["O", "2g", 0, 0.1699, 0.9907], ["O", "2h", 0.5, 0.334, 1.0008], ["O", "2h", 0.5, 0.3412, 0.4863], ["O", "4i", 0.246, 0.4134, 0.2316], ["O", "4i", 0.2435, 0.2494, 0.7501], ["O", "4i", 0.2473, 0.2558, 0.2378], ["O", "4i", 0.255, 0.0814, 0.7524], ["O", "4i", 0.2522, 0.4213, 0.7356], ["O", "4i", 0.2594, 0.0808, 0.2516]], "relaxed_in": "r²SCAN", "before_relaxation": {"source": "a calculated one from the Alexandria database", "space_group": "Pmm2", "cell": {"a": 5.808, "b": 17.468, "c": 8.316}, "sites": [["Ba", "1a", 0, 0, 0.0001], ["Ba", "1a", 0, 0, 0.4891], ["Ba", "1d", 0.5, 0.5, 0], ["Ba", "2g", 0, 0.3381, 0.5009], ["Ba", "2h", 0.5, 0.1703, 0.4875], ["Ba", "2h", 0.5, 0.1706, 0.0009], ["La", "1d", 0.5, 0.5, 0.5476], ["La", "2g", 0, 0.3265, 0.0438], ["Mg", "1b", 0, 0.5, 0.2454], ["Mg", "2g", 0, 0.1645, 0.2497], ["Mg", "2h", 0.5, 0.3344, 0.7501], ["Nb", "1b", 0, 0.5, 0.7502], ["Nb", "1c", 0.5, 0, 0.2381], ["Nb", "1c", 0.5, 0, 0.7411], ["Nb", "2g", 0, 0.1754, 0.7463], ["Nb", "2h", 0.5, 0.3378, 0.2453], ["O", "1b", 0, 0.5, 0.4951], ["O", "1b", 0, 0.5, 0.9828], ["O", "1c", 0.5, 0, 0.5038], ["O", "1c", 0.5, 0, 0.9976], ["O", "2g", 0, 0.164, 0.5087], ["O", "2g", 0, 0.1717, 0.9888], ["O", "2h", 0.5, 0.3328, 0.9983], ["O", "2h", 0.5, 0.3414, 0.483], ["O", "4i", 0.243, 0.4126, 0.2257], ["O", "4i", 0.2453, 0.2495, 0.7446], ["O", "4i", 0.2456, 0.2554, 0.2362], ["O", "4i", 0.2546, 0.0815, 0.7518], ["O", "4i", 0.2552, 0.4219, 0.7305], ["O", "4i", 0.2586, 0.081, 0.2496]]}}, "notes_on_the_results": {"notes": ["Through its 12 O, each Ba shares faces with 0 to 6 Ba, 0 to 6 La, 2 to 4 Mg and 4 to 6 Nb, and corners with 7 to 12 Ba and 0 to 5 La. Through its 12 O, La1 shares faces with 6 Ba, 4 Mg and 4 Nb, and corners with 2 Ba and 10 La. Through its 12 O, La2 shares faces with 6 Ba, 4 Mg and 4 Nb, and corners with 5 Ba and 7 La. Through its 6 O, Mg1 shares faces with 4 Ba and 4 La, and corners with 6 Nb. Through its 6 O, Mg2 shares faces with 7 Ba and 1 La, and corners with 6 Nb. Through its 6 O, Mg3 shares faces with 5 Ba and 3 La, and corners with 6 Nb. Through its 6 O, each Nb shares faces with 4 to 8 Ba and 0 to 4 La, and corners with 0 to 6 Mg and 0 to 6 Nb (Nb–O–Nb 176 to 180°).", "The formation energy is relative to bcc Ba, double hcp La, hcp Mg, bcc Nb and O₂ molecules.", "No moments survive from a start with parallel spins.", "Whether the band gap is direct is left open, since the calculated cell is nearly 6 copies of a smaller one, whose bands it folds together."]}, "run_times": {"relaxation_and_ground_state": ["The learned potential PET-MAD, first guess at the structure, which DFT may not use (60 atoms): 28 s on 4 vCPUs (AMD EPYC).", "r²SCAN single point, 2 runs (60 atoms): 39 s (12 k-points, spin-polarised) and 1.7 min (60 k-points) on 16 vCPUs (Intel Xeon).", "r²SCAN relaxation (60 atoms, 12 k-points, 9 steps): 78 s on 16 vCPUs (Intel Xeon).", "r²SCAN single point with band energies, 2 runs (60 atoms, 12 k-points): 27 s (bands at 4 k-points) and 67 s (bands at 36 k-points) on 16 vCPUs (Intel Xeon).", "Together these used 85 vCPU-minutes."]}}